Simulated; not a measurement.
{"formula": "BaZn6Ge2", "space_group": "P4/mmm", "property": "electric field gradients and quadrupole couplings", "method": {"name": "r²SCAN", "program": "dft", "known_error": "In our tests on 74 crystals, 83 quadrupole couplings of various elements lay typically 10% from the measured ones, and within 25% four times in five, though small ones can be far off."}, "caution": "Some of these results are doubtful; see the notes after them.", "structure": {"cell": {"a": 4.186, "c": 9.542}, "sites": [["Ba", "1a", 0, 0, 0], ["Zn", "1b", 0, 0, 0.5], ["Zn", "1d", 0.5, 0.5, 0.5], ["Zn", "4i", 0, 0.5, 0.3224], ["Ge", "2h", 0.5, 0.5, 0.1696]], "relaxed_in": "r²SCAN", "starting_structure": "a calculated one from the Alexandria database"}, "values": {"sites": null}, "ground_state": {"method": "r²SCAN", "program": "dft", "energy_above_hull_meV_per_atom": 88, "magnetic_order": "none"}, "notes_on_the_results": {"notes": ["The gradients are for atoms at rest. Vzz is the tensor's principal value of largest size, in 10²¹ V/m², and η its asymmetry. C_Q is the size of eQVzz/h, for ⁶⁷Zn, which has spin 5/2 and Q = +122 mb (Stone, IAEA, INDC(NDS)-0833, 2021). A site's number counts its element's sites in the structure's order. None is given as a value, since a gradient at Zn didn't settle.", "At Zn1, Vzz = −2.99 along c and η = 0, so ⁶⁷Zn has C_Q = 8.81 MHz and its highest NQR line at 2.64 MHz.", "The gradient at Zn2 didn't settle, since its Vzz of about +0.14 changes by 0.13 on a coarser mesh of k-points.", "At Zn3, Vzz = +2.50 at right angles to c and η = 0.70, so ⁶⁷Zn has C_Q = 7.36 MHz and its highest NQR line at 2.05 MHz. A coarser mesh of k-points changes it by 5%.", "Vzz at other sites: Ba +0.30, Ge +10.8.", "At another element's site that isn't called unsure, a coarser mesh of k-points may change the gradient by up to a quarter, or by 0.04 × 10²¹ V/m² where it is small."]}, "run_times": {"this_property": ["r²SCAN single point with electric field gradients (9 atoms, 2,352 k-points): 15 s on 16 vCPUs (AMD EPYC).", "r²SCAN single point with electric field gradients (9 atoms, 1,152 k-points): 34 s on 4 vCPUs (AMD EPYC).", "Together these used 6.3 vCPU-minutes."]}}